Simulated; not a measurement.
{"formula": "Ag2HgGeS4", "space_group": "Pc", "property": "vacancy", "of": {"defect": "Ag vacancy", "site": ["Ag", "2a", 0.2283, 0.317, 0.7537], "charge": 0}, "method": {"name": "r²SCAN supercell, relaxed in a fixed cell", "program": "dft", "known_error": "In 25 pure metals the vacancy's energy was 0.3 eV from the measured one on average and up to 1.1 eV off, and five vacancies other than O's in compounds with a gap were 0.2 to 1.1 eV too low; no alloy or metallic compound was checked, and of magnetic compounds only two oxides, whose O vacancies were 0.3 and 0.9 eV too high."}, "notes": ["It is in a supercell of 64 atoms that repeats every 12.5 Å.", "In the compound the chemical potential of Ag is at most its element's, and wherever it is lower, the vacancy costs less by as much.", "This functional tends to spread holes that may really be localised, with a distortion and a deep level, and no starting structure was made to localise a single one.", "Only the neutral defect was calculated, though in a crystal with a gap a charged one may cost less.", "An element's sites are numbered in the order in which the structure lists them.", "The values leave out spin–orbit coupling.", "The remaining notes are on the crystal's structure and ground state.", "r²SCAN puts Cu's and Ag's filled d levels too high, so such a compound's gap is typically 0.6 to 1.1 eV too narrow, and can close."], "caution": "Some of these results are doubtful; see the notes after them.", "structure": {"cell": {"a": 6.661, "b": 6.928, "c": 10.405, "beta": 129.46}, "sites": [["Ag", "2a", 0, 0.1512, 0], ["Ag", "2a", 0.2283, 0.317, 0.7537], ["Hg", "2a", 0.7211, 0.3116, 0.2383], ["Ge", "2a", 0.491, 0.1822, 0.4975], ["S", "2a", 0.1596, 0.1835, 0.5001], ["S", "2a", 0.3676, 0.3322, 0.267], ["S", "2a", 0.6081, 0.1179, 0.9922], ["S", "2a", 0.8278, 0.3295, 0.7285]], "relaxed_in": "r²SCAN", "starting_structure": "a calculated one from the Materials Project"}, "values": {"formation_energy_with_its_atom_put_in_its_element_eV": 0.94, "the_same_with_no_atom_moved_eV": 1.26, "element_as": "fcc Ag (space group Fm-3m)", "change_of_net_moment_muB": null}, "ground_state": {"method": "r²SCAN", "program": "dft", "energy_above_hull_meV_per_atom": 0, "magnetic_order": "none"}, "notes_on_the_results": {"notes": ["Of the sites that DFT relaxed, the cheapest is Ag2.", "Relaxing moves the nearest atoms: 4 S by 0.12 to 0.24 Å inwards.", "It has no moment in this cell, where both spins share an odd number of electrons equally, though a lone vacancy would have at least one unpaired. The crystal's gap in r²SCAN is 0.87 eV, and the vacancy leaves 1.0 holes in the valence band or near it. Electrons or holes crowd the band of so small a cell, and an estimate of that, 0.13 eV, has been taken off the energy. Even so, the vacancy's energy can lie 0.5 eV from a lone one's.", "A learned potential (PET-OMat) gave DFT its first guesses, and found no other low minimum by pushing the atoms around this vacancy. Also relaxed: Ag1, 0.05 eV higher (its largest move is S's 0.31 Å)."]}, "run_times": {"this_property": ["The learned potential PET-OMat, relaxations of a supercell with a vacancy (63 atoms, 2 defect positions): 69 s on 16 vCPUs (AMD EPYC).", "r²SCAN relaxation in a fixed cell, 3 runs (2×2×2 k-mesh): from 28 s (63 atoms, 5 steps) to 44 s (64 atoms, 5 steps) on 16 vCPUs, summing to 1.9 min.", "r²SCAN relaxation in a fixed cell (63 atoms, 2×2×2 k-mesh, 5 steps): 5 s on one H100 GPU.", "r²SCAN single point, 7 runs (63 atoms): from 30 s (2×2×2 k-mesh, spin-polarised) to 2.0 min (3×3×3 k-mesh) on 16 vCPUs, summing to 8.2 min.", "r²SCAN single point, 3 runs (63 atoms, 2×2×2 k-mesh): from 48 s to 2.7 min (spin-polarised) on 4 vCPUs, summing to 5.1 min.", "r²SCAN single point, 2 runs (16 atoms): 22 s (32 k-points) and 30 s (108 k-points) on 4 vCPUs.", "Together these used 3.4 vCPU-hours and 5 s of an H100.", "Its runs, timed or not, include those on the perfect crystal, but not any shared ones behind its element's energy."]}}